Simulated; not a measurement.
{"formula": "Y2MnNi4P3", "space_group": "P-4m2", "property": "magnetic moments under pressure", "method": {"name": "r²SCAN, from cells of slightly less and more volume with the shape and atoms relaxed, at 0 K", "program": "dft", "known_error": "In our tests of r²SCAN on three strongly magnetic metals, the net moment's fall with pressure was within 12% of the measured one in two of them, but three times too small in YFe₂, and in 29 crystals whose d ln m/d ln V was 1 or more, another meta-GGA found no magnetic order in half, and typically differed by a factor of two in the rest."}, "notes": ["The remaining notes are on the crystal's structure and ground state.", "r²SCAN can give a metal moments that are too large, or that the real one lacks, and can choose the wrong order."], "caution": "The crystal's structure or ground state is in some doubt; see the notes after the results.", "structure": {"cell": {"a": 3.853, "c": 9.673}, "sites": [["Y", "2g", 0, 0.5, 0.2602], ["Mn", "1a", 0, 0, 0], ["Ni", "1c", 0.5, 0.5, 0.5], ["Ni", "1d", 0, 0, 0.5], ["Ni", "2g", 0, 0.5, 0.8601], ["P", "1b", 0.5, 0.5, 0], ["P", "2g", 0, 0.5, 0.6308]], "relaxed_in": "r²SCAN", "starting_structure": "a calculated one from the Alexandria database"}, "values": {"log_moment_slope_with_log_volume": 0.5, "hydrostatic_bulk_modulus_GPa": 146}, "ground_state": {"method": "r²SCAN", "program": "dft", "energy_above_hull_meV_per_atom": 68, "magnetic_order": "antiferromagnetic", "kind_of_order_is_decided_in_this_method": false}, "notes_on_the_results": {"notes": ["With 2% less and more volume (steps of 0.02 in ln V), and the shape and atoms relaxed, in the same magnetic order, the pressure changes by +3.06 and −2.80 GPa, which is a bulk modulus of 146 GPa. Each 1% of volume changes a by 0.31% and c by 0.38%.", "The integral of the spin density's size, which is 0.49 μB per atom, changes by −1.05% when squeezed and by +0.96% when stretched, so d ln m/d ln V is 0.50.", "The remaining notes are on the crystal's structure and ground state.", "The magnetic order is undecided, since the lowest states are too close to rank with confidence."]}, "run_times": {"this_property": ["r²SCAN relaxation in a fixed cell, 7 runs (20 atoms, 324 k-points, spin-polarised): from 79 s (3 steps) to 2.4 min (4 steps) on 16 vCPUs (Intel Xeon), summing to 13 min."]}}